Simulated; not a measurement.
{"formula": "MoO2Cl2", "space_group": "Pmm2", "property": "Bader charges", "method": {"name": "r²SCAN+rVV10, with Bader's analysis of the density", "program": "our DFT code", "known_error": "In our tests on over 100 crystals, our DFT code's and VASP's mean charges of an element differed by 0.01 e in the median, and by about 0.3 e at most, in perchlorates, where our DFT code's match a calculation with all the electrons."}, "notes": ["Sites are numbered by element in the order of the structure's list, and are given only where an element's atoms differ by 0.05 e or more.", "A Bader charge is not an oxidation state: in a salt it's usually smaller, and in an alloy it also counts how the atoms share the space.", "Our own script averages the atoms' charges, and gives any maximum of the density on a bond between two like atoms of a non-metal or metalloid to those atoms.", "The remaining notes are on the crystal's structure and ground state.", "The crystal lies 40 meV per atom above another structure of this formula, one built by analogy with a form of MoO₂Br₂, in space group Cc.", "The gap in r²SCAN+rVV10 is typically 20 to 30% too narrow, by our tests."], "values": {"mean_charges_e": {"Mo": 2.67, "O": -0.93, "Cl": -0.41}, "charges_of_unlike_sites_e": {"O1": -0.85, "O2": -1.0}, "mean_basin_volumes_Å3": {"Mo": 9.6, "O": 14.4, "Cl": 32.4}}, "structure": {"cell": {"a": 3.706, "b": 7.973, "c": 4.017}, "sites": [["Mo", "1a", 0, 0, 0], ["O", "1a", 0, 0, 0.4217], ["O", "1c", 0.5, 0, 0.9257], ["Cl", "2g", 0, 0.2841, 0.8987]], "relaxed_in": "r²SCAN+rVV10", "starting_structure": "a calculated one from the Alexandria database"}, "ground_state": {"method": "r²SCAN+rVV10", "program": "our DFT code", "energy_above_hull_meV_per_atom": 40, "magnetic_order": "none"}, "notes_on_the_results": {"notes": ["The basins leave out 13% of the cell, where the density is under 0.001 electrons per bohr³."]}, "run_times": {"this_property": ["Our DFT code, r²SCAN+rVV10 single point with Bader charges (5 atoms, 320 k-points): 29 s on 4 vCPUs (Intel Xeon)."]}}